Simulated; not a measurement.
{"material": "amorphous Al₅₆Hf₄₄ oxynitride with 45% N", "family": "amorphous high-κ oxides", "design": {"base": "Hf", "second": "Al", "second_percent": 56, "third": null, "third_percent": 0, "fourth": null, "fourth_percent": 0, "nitrogen": 45}, "nominal_atomic_percent": {"Al": 23.29, "Hf": 18.3, "N": 26.28, "O": 32.12}, "method": "One cell of this glass, which learned potentials quenched from the melt and DFT then relaxed. One cell's values scatter about the glass's. Springs kept the hot anions from pairing. So fast a quench leaves more disorder than a real glass has, and the composition may really crystallise or unmix. VASP then calculated the cells in r²SCAN+rVV10 at one k-point, without spin. A learned potential proposes how the ions follow a strain or a field, and directions in which it slides are pinned. That can leave one cell's modulus a fifth too high. The moduli are Voigt's averages, an upper bound. Neighbours are counted within 1.32 times the cation's usual distance to its three nearest anions, and their means are over the cations. The mean bond length averages each kind of bond's median. The formation energy is from the elements' crystals and molecules, with no correction. The electrons' responses are plain r²SCAN's. The spectrum is of independent electrons on a finer mesh, with the empty bands raised by HSE06's shift. Tauc's line is fitted where α is 30,000 to 200,000 per cm, and no gap is given where it ends well below the cells' lowest transitions. The index is at 633 nm, from ε∞ in a finite field, with that spectrum's dispersion.", "check_against_measurements": {"summary": "Against measurements on dense films and bulk glasses of oxides and oxynitrides, this method's mean error, and its root-mean-square error in a change, were: density 1% low and 5% (45 cases); Young's modulus 18% low and 21% (29 cases); index 1% high and 3% (34 cases); dielectric constant κ 3% low and 37% (76 cases); Tauc gap 13% low and 23% (31 cases, and 1 with no value). Over amorphous materials of all sorts, they were 1% high and 2% for 50 bond lengths, and 1% high and 13% for 53 coordination numbers. No formation energy or thermal conductivity was compared.", "properties": {"density": {"bar": "met", "least_change_taken_as_resolved": "12%"}, "Young's modulus": {"bar": "missed, with an error in a change of 21% (23% among films), against a bar of 11% and 64% for predicting no change", "least_change_taken_as_resolved": "26%"}, "refractive index": {"bar": "missed, with an error in a change of 4.1% among films, against a bar of 3.5% and 19% for predicting no change", "least_change_taken_as_resolved": "7%"}, "dielectric constant κ": {"bar": "missed, with an error in a change of 37% (45% among films), against a bar of 15% and 90% for predicting no change", "least_change_taken_as_resolved": "57%"}, "Tauc gap": {"bar": "missed, with an error in a change of 23%, against a bar of 9% and 39% for predicting no change", "least_change_taken_as_resolved": "26%"}, "mean bond length": {"bar": "missed, with an error in a change of 2.7% among films, against a bar of 2% and 22% for predicting no change", "least_change_taken_as_resolved": "4%"}, "mean coordination number": {"bar": "missed, with an error in a change of 13% (15% among films), against a bar of 10% and 69% for predicting no change", "least_change_taken_as_resolved": "17%"}}}, "atoms_in_the_cell": {"Al": 23, "Hf": 19, "N": 27, "O": 32}, "density_g_per_cm3": 6.61, "youngs_modulus_gpa": 167.728, "mean_coordination": 4.857, "mean_bond_length_angstrom": 1.992, "formation_energy_ev_per_atom": -2.512, "static_dielectric_constant": 15.687, "refractive_index": 2.158, "tauc_gap_ev": 3.503, "bulk_modulus_gpa": 147.614, "shear_modulus_gpa": 63.988, "electronic_dielectric_constant": 4.446, "hse06_gap_between_levels_at_gamma_ev": 3.05, "failures": [], "structure_from_the_learned_potential": {"cubic_cell_side_angstrom": 10.726, "positions_angstrom": {"Al": [[6.701, 8.923, 1.841], [7.627, 7.979, 8.143], [4.011, 8.816, 6.22], [9.804, 8.446, 6.061], [4.944, 10.055, 3.965], [4.973, 3.673, 2.35], [6.341, 10.333, 9.814], [10.628, 9.823, 3.202], [0.801, 2.993, 5.302], [3.353, 10.429, 8.575], [9.492, 3.006, 7.003], [9.229, 0.754, 5.22], [0.337, 6.872, 1.858], [10.639, 8.785, 8.921], [0.98, 0.475, 0.091], [9.499, 1.833, 1.887], [6.545, 10.312, 6.701], [6.72, 2.438, 0.136], [8.92, 6.658, 10.393], [1.469, 7.482, 4.365], [7.876, 4.792, 8.685], [9.919, 5.679, 4.954], [9.273, 9.384, 0.51]], "Hf": [[5.762, 5.787, 10.484], [3.673, 9.335, 1.007], [3.653, 1.715, 10.72], [6.644, 4.172, 5.161], [6.946, 7.399, 4.832], [3.607, 4.975, 5.108], [4.118, 1.953, 5.743], [6.94, 1.667, 3.052], [3.473, 4.429, 8.09], [2.478, 1.479, 2.946], [1.765, 7.6, 7.263], [1.381, 2.143, 7.962], [8.298, 5.046, 2.479], [1.338, 10.423, 5.815], [4.167, 6.849, 2.639], [10.649, 3.866, 10.419], [6.142, 2.621, 8.029], [2.26, 6.388, 10.301], [1.77, 4.403, 2.519]], "N": [[0.195, 7.03, 5.619], [4.051, 5.798, 9.442], [8.857, 1.603, 3.652], [3.631, 3.458, 3.658], [5.238, 2.216, 1.245], [8.102, 7.964, 6.429], [1.023, 7.376, 9.121], [3.766, 0.66, 4.246], [2.379, 3.2, 6.288], [4.525, 10.467, 10.128], [10.683, 1.59, 6.199], [2.433, 0.225, 1.292], [9.418, 5.154, 9.544], [0.972, 5.362, 0.848], [6.575, 3.959, 9.775], [6.738, 3.829, 2.988], [2.055, 0.853, 9.385], [7.78, 3.68, 7.138], [5.262, 6.087, 4.483], [5.609, 9.218, 5.477], [2.68, 7.621, 1.069], [3.4, 8.762, 7.885], [2.432, 8.699, 5.331], [5.0, 3.93, 6.583], [2.465, 6.077, 3.62], [8.111, 5.596, 4.599], [0.269, 9.317, 7.221]], "O": [[4.209, 2.673, 8.951], [9.781, 7.666, 0.907], [6.804, 1.284, 9.476], [2.535, 2.969, 1.272], [0.036, 1.864, 0.605], [7.888, 1.681, 1.168], [9.866, 9.781, 4.815], [10.245, 2.698, 8.592], [0.937, 2.913, 3.556], [5.334, 0.904, 7.145], [7.521, 8.04, 3.083], [6.104, 2.151, 4.894], [10.316, 4.175, 5.823], [5.46, 7.879, 1.055], [7.482, 9.569, 0.355], [6.199, 10.418, 2.747], [4.693, 5.232, 1.492], [7.648, 6.096, 0.867], [1.736, 3.91, 9.114], [1.079, 0.254, 3.803], [2.825, 5.915, 6.76], [10.389, 5.672, 3.145], [2.737, 0.637, 6.939], [7.058, 6.47, 8.902], [8.973, 8.165, 9.316], [10.567, 9.99, 10.19], [4.137, 8.841, 2.991], [9.453, 3.715, 1.521], [9.749, 10.411, 1.855], [0.63, 8.237, 2.977], [7.97, 0.485, 6.365], [6.655, 9.446, 8.314]]}}, "structure_relaxed_by_dft": {"cubic_cell_side_angstrom": 10.719, "positions_angstrom": {"Al": [[6.66, 8.923, 1.816], [7.615, 7.962, 8.147], [3.999, 8.811, 6.216], [9.792, 8.444, 6.064], [4.883, 10.018, 3.934], [4.963, 3.685, 2.362], [6.317, 10.327, 9.801], [10.605, 9.839, 3.21], [0.787, 2.983, 5.347], [3.37, 10.465, 8.555], [9.486, 2.946, 7.074], [9.227, 0.755, 5.242], [0.726, 7.277, 1.499], [10.618, 8.763, 8.903], [0.981, 0.475, 0.078], [9.497, 1.803, 1.887], [6.551, 10.271, 6.689], [6.703, 2.435, 0.149], [9.018, 6.641, 10.431], [1.434, 7.452, 4.338], [7.855, 4.789, 8.681], [9.901, 5.605, 5.061], [9.248, 9.417, 0.489]], "Hf": [[5.795, 5.799, 10.479], [3.633, 9.339, 0.954], [3.61, 1.792, 0.022], [6.668, 4.137, 5.166], [6.947, 7.412, 4.827], [3.586, 4.955, 5.084], [4.128, 1.952, 5.71], [6.922, 1.654, 3.055], [3.541, 4.432, 8.053], [2.472, 1.523, 2.951], [1.743, 7.579, 7.224], [1.414, 2.164, 7.975], [8.377, 5.041, 2.526], [1.351, 10.408, 5.807], [4.221, 6.82, 2.685], [10.633, 3.854, 10.424], [6.16, 2.575, 8.028], [2.244, 6.269, 10.18], [1.493, 4.491, 2.564]], "N": [[0.175, 7.022, 5.612], [4.095, 5.801, 9.415], [8.847, 1.591, 3.662], [3.685, 3.404, 3.723], [5.214, 2.224, 1.256], [8.079, 8.01, 6.424], [0.969, 7.296, 9.076], [3.737, 0.635, 4.26], [2.395, 3.217, 6.286], [4.51, 10.487, 10.119], [10.678, 1.564, 6.239], [2.44, 0.263, 1.283], [9.41, 5.13, 9.525], [0.894, 5.459, 0.846], [6.573, 3.946, 9.78], [6.764, 3.841, 2.983], [2.061, 0.866, 9.38], [7.778, 3.645, 7.151], [5.228, 6.119, 4.428], [5.594, 9.198, 5.446], [2.486, 7.694, 0.911], [3.359, 8.783, 7.876], [2.42, 8.658, 5.311], [5.035, 3.945, 6.573], [2.456, 6.074, 3.572], [8.094, 5.606, 4.649], [0.267, 9.302, 7.216]], "O": [[4.199, 2.653, 8.918], [9.844, 7.744, 0.882], [6.816, 1.275, 9.488], [2.468, 3.028, 1.318], [0.03, 1.838, 0.602], [7.881, 1.694, 1.181], [9.875, 9.784, 4.83], [10.273, 2.669, 8.646], [0.956, 2.837, 3.622], [5.33, 0.875, 7.132], [7.477, 8.046, 3.068], [6.129, 2.129, 4.896], [10.314, 4.139, 5.97], [5.414, 7.863, 1.03], [7.457, 9.574, 0.35], [6.138, 10.407, 2.716], [4.721, 5.246, 1.492], [7.719, 6.102, 0.888], [1.779, 3.975, 9.154], [1.095, 0.234, 3.802], [2.834, 5.902, 6.754], [10.414, 5.31, 3.356], [2.728, 0.663, 6.936], [7.009, 6.443, 8.842], [8.957, 8.137, 9.315], [10.577, 9.972, 10.172], [4.079, 8.823, 2.929], [9.5, 3.694, 1.521], [9.738, 10.429, 1.849], [0.607, 8.246, 2.977], [7.965, 0.493, 6.388], [6.636, 9.428, 8.313]]}}, "run_times": ["melt and quench on the learned potential PET-MAD-S 1.6 (with VASP's single points, to correct its pressure), 6 runs (101 atoms): 7,000 to 7,172 s each on 4 vCPUs (AMD EPYC).", "r²SCAN+rVV10 relaxation in VASP, 6 runs (101 atoms): 269 to 416 s each on 16 vCPUs (AMD EPYC, Intel Xeon).", "r²SCAN response to a field in VASP, 4 runs (101 atoms): 732 to 1,768 s each on 16 vCPUs (AMD EPYC, Intel Xeon).", "r²SCAN+rVV10 force constants in VASP, 4 runs (101 atoms): 452 to 774 s each on 16 vCPUs (AMD EPYC, Intel Xeon).", "r²SCAN+rVV10 elastic constants in VASP, 6 runs (101 atoms): 605 to 1,172 s each on 16 vCPUs (AMD EPYC, Intel Xeon).", "HSE06 levels in VASP, 4 runs (101 atoms): 162 to 279 s each on 16 vCPUs (AMD EPYC, Intel Xeon).", "r²SCAN optical spectrum in VASP, 4 runs (101 atoms): 404 to 847 s each on 16 vCPUs (AMD EPYC)."]}